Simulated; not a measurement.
{"formula": "Ba3TiO5", "space_group": "I4/mcm", "property": "core-level shift in X-ray photoemission", "of": {"line": "O 1s", "reference": "IrO₂, in space group 136"}, "method": {"name": "r²SCAN without spin–orbit coupling, with a core electron taken out of one atom in a supercell of 72 atoms, and the valence electrons relaxed (ΔSCF). Our own script subtracts the reference crystal's result", "program": "VASP 6.6.1, with our DFT code and pydefect 0.10.1 for a charged supercell's images", "known_error": "In our tests on 16 lines of oxides with a gap, 11 shifts were 0.4 to 1.5 eV above the measured ones, by 1.1 on average, and the others, which were Ti's and those of the narrow-gap Bi₂O₂Se, were up to 0.8 below them."}, "notes": ["The hole leaves the supercell charged. The screening part includes a correction of +0.48 eV for its periodic images, with the electrons' permittivity of 3.9 that our DFT code gives in r²SCAN.", "Counted from the valence band's top, as the known error's measurements of such crystals are too, a shift tells as much of that top as of the atom's charge. Counted from the Fermi level, as most spectra are, the line would lie higher by up to that top's real distance from the conduction band. The top is r²SCAN's, whose error differs between kinds of state, so a small shift between two crystals with unlike tops may be the functional's.", "The sites of O are numbered as the structure lists them, and a value without a site is the mean over its atoms.", "A positive shift is a higher binding energy than the reference's. The initial-state part is from the level's depth in the ground state, and the screening part is positive where the hole is screened less well than in the reference. Satellites, vibrations and surfaces are left out.", "The level's depth is from the crystal's own cell, and the screening part from two runs of the supercell with the same settings, with the hole and without. There the hole's atom is a species of its own, and the others may have softer PAW files.", "The reference was calculated at its measured structure.", "The remaining notes are on the crystal's structure and ground state.", "In a wide-gap oxide of Ti, V, Nb, Ta, Mo or W, the gap in r²SCAN is typically 0 to 15% below the measured edge of absorption, by our tests."], "structure": {"cell": {"a": 7.31, "c": 11.895}, "sites": [["Ba", "4a", 0, 0, 0.25], ["Ba", "8h", 0.1799, 0.6799, 0], ["Ti", "4b", 0, 0.5, 0.25], ["O", "4c", 0, 0, 0], ["O", "16l", 0.1391, 0.6391, 0.3427]], "relaxed_in": "r²SCAN", "starting_structure": "a calculated one from the Materials Project"}, "values": {"binding_energy_from_the_valence_band_top_eV": 528.48, "binding_energy_shift_eV": -1.52, "initial_state_part_eV": -2.85, "screening_part_eV": 1.33, "binding_energy_from_the_valence_band_top_by_site_eV": {"O1": 526.99, "O2": 528.85}, "binding_energy_shift_by_site_eV": {"O1": -3.01, "O2": -1.15}, "initial_state_part_by_site_eV": {"O1": -4.18, "O2": -2.52}, "screening_part_by_site_eV": {"O1": 1.17, "O2": 1.37}, "counted_from": "the valence band's top", "reference_counted_from": "the Fermi level"}, "ground_state": {"method": "r²SCAN", "program": "our DFT code", "energy_above_hull_meV_per_atom": 0, "magnetic_order": "none"}, "run_times": {"this_property": ["Our DFT code, r²SCAN DFPT permittivity and Born charges with their ground state (18 atoms, 32 k-points, further k-points of its own for the field's response): 16 s on 16 vCPUs (AMD EPYC).", "pydefect, image-charge correction: 1 s on 4 vCPUs (Intel Xeon).", "Its runs, timed or not, include those on its reference."]}}